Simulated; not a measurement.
{"formula": "Fr2RbAt3", "space_group": "P-3m1", "property": "refractive index and optical absorption", "method": {"name": "r²SCAN+rVV10 by independent particles, moved to HSE06's gap, without excitons, local fields, phonons or spin–orbit coupling", "program": "dft", "known_error": "In our tests on 54 crystals with direct gaps over 1.2 eV, it missed the refractive index measured below the gap by 3% on average, while Abbe numbers were about a quarter too high, and absorption near the edge was often only half the measured."}, "notes": ["The onsets rest on HSE06's gap, which is too narrow in such halides, and leave out excitons, which lower a real edge and so take back part of that error. In our tests on five, that gap lay from 1.5 eV under the measured edge of absorption to 0.3 above it.", "The remaining notes are on the crystal's structure and ground state.", "Nearly all the compounds of At and Fr from which the hull is built are copies of like elements' compounds, so a missing competing phase is likelier than usual.", "Spin–orbit coupling, left out unless a result names it, is strong in At. In our r²SCAN tests it raised four astatides' formation energies by 0.2 eV per At atom, lowered KAtF₄'s by as much, and narrowed the astatides' gaps by up to 0.9 eV.", "The gap in r²SCAN+rVV10 is typically 20 to 30% too narrow, by our tests.", "With spin–orbit coupling a gap in r²SCAN+rVV10 is usually too narrow, so it needn't be nearer the real one than the gap without."], "caution": "Some of these results are doubtful; see the notes after them.", "values": {"refractive_index_at_long_wavelengths": 1.79, "electronic_permittivity": 3.21, "refractive_index_at_589_nm": 1.85, "refractive_index_at_589_nm_by_polarisation": {"across c": 1.84, "along c": 1.85}, "birefringence_at_long_wavelengths": 0.005, "birefringence_at_589_nm": 0.006, "abbe_number": 20, "onset_of_direct_absorption_at_1_per_μm_eV": 3.83, "onset_above_band_gap_eV": 0.03, "onset_of_direct_absorption_at_10_per_μm_eV": 4.72, "direct_absorption_at_589_nm_per_μm": 0, "efficiency_of_an_ideal_solar_cell_0.5_μm_thick_by_direct_absorption_percent": 0.2}, "structure": {"cell": {"a": 5.5, "c": 13.609}, "sites": [["Fr", "2d", "1/3", "2/3", 0.3245], ["Rb", "1a", 0, 0, 0], ["At", "1b", 0, 0, 0.5], ["At", "2d", "1/3", "2/3", 0.8512]], "relaxed_in": "r²SCAN+rVV10", "starting_structure": "a guess, made by putting other elements into another crystal's structure, with its cell estimated from like compounds, by learned potentials and a fit to DFT's volumes"}, "ground_state": {"method": "r²SCAN+rVV10", "program": "dft", "energy_above_hull_meV_per_atom": 42, "magnetic_order": "none"}, "notes_on_the_results": {"notes": ["Every transition is moved up by 0.45 eV, which makes the least direct gap 3.81 eV, as in HSE06. That is also its band gap.", "The transition across r²SCAN+rVV10's least direct gap, at Γ, is allowed: its Kane energy 2|p|²/m is 7.62 eV, as a mean over polarisations (7.5 across c and 7.9 along c). That is summed over the 3 transitions within about 0.03 eV of the lowest.", "The polarisations' onsets lie close together: their spread, from where one reaches 1 per μm to where all do, is 0.02 eV.", "Up to 11 eV, the mean ε₂, smoothed by 0.1 eV, has peaks of 5.0 at 6.4 eV and 5.1 at 8.2 eV.", "Spin–orbit coupling, which is left out, narrows the least direct gap by 0.92 eV, and may move the onsets by as much. A solar cell's efficiency could be far from this one."]}, "run_times": {"this_property": ["HSE06 single point with band energies (6 atoms, 36 k-points, bands at 3 k-points): 29 s on 32 vCPUs (Intel Xeon).", "r²SCAN+rVV10 single point with independent-particle optics, 2 runs (6 atoms, 50 k-points): 44 s (1 k-point for the optics, 21 empty bands) and 12 min (57 empty bands, k·p interpolation between the k-points) on 4 vCPUs (Intel Xeon).", "Together these used 66 vCPU-minutes."]}}